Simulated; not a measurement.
{"formula": "LaY3Ti4O12", "space_group": "Pm", "property": "electric field gradients and quadrupole couplings", "method": {"name": "r²SCAN+U (U = 1.4 eV on Ti)", "program": "dft", "known_error": "In our tests on 74 crystals, none a known magnet or with a U, 83 quadrupole couplings lay typically 10% from the measured ones, but small ones can be far off, and in four salts with nearly degenerate d orbitals Fe's Mössbauer splittings were mostly 1.6 to 3 times too large."}, "notes": ["The gradients are for atoms at rest. Vzz is the tensor's principal value of largest size. A coupling is the size of eQVzz/h, for the isotope's tabulated quadrupole moment Q (Stone, IAEA, INDC(NDS)-0833, 2021). A site's number counts its element's sites in the structure's order.", "The gradients are those of the magnetic state, whose order, uneven filling of the orbitals or slight distortion can give a site a gradient or an asymmetry that the structure's symmetry forbids. Where it makes a site's atoms differ, the largest is given. An NQR line leaves out the hyperfine field of that order, which would split it.", "The remaining notes are on the crystal's structure and ground state.", "r²SCAN+U can choose the wrong magnetic order, or give one to a crystal that really has none.", "A U can give moments to a compound with one d electron that really has none, as it does the metal SrVO₃, and VO₂, whose ions really pair."], "caution": "Some of these results are doubtful; see the notes after them.", "values": {"sites": {"La": {"Vzz_1e21_V_per_m2": -10.1, "asymmetry": 0.16, "Vzz_axis": "at 65° to its shortest bond (to O)", "isotope": "139La", "quadrupole_coupling_size_MHz": 50.1, "highest_NQR_line_MHz": 10.7}, "Y1": {"Vzz_1e21_V_per_m2": -7.52, "asymmetry": 0.24}, "Y2": {"Vzz_1e21_V_per_m2": -6.55, "asymmetry": 0.31}, "Y3": {"Vzz_1e21_V_per_m2": -6.11, "asymmetry": 0.74}, "Ti1": {"Vzz_1e21_V_per_m2": 6.86, "asymmetry": 0.79, "isotope": "49Ti", "quadrupole_coupling_size_MHz": 41.0, "highest_NQR_line_MHz": 8.19}, "Ti2": {"Vzz_1e21_V_per_m2": 6.7, "asymmetry": 0.57, "isotope": "49Ti", "quadrupole_coupling_size_MHz": 40.0, "highest_NQR_line_MHz": 8.28}, "O1": {"Vzz_1e21_V_per_m2": -1.7, "asymmetry": 0.89, "isotope": "17O", "quadrupole_coupling_size_MHz": 1.05, "highest_NQR_line_MHz": 0.284}, "O2": {"Vzz_1e21_V_per_m2": -1.39, "asymmetry": 0.51, "isotope": "17O", "quadrupole_coupling_size_MHz": 0.863, "highest_NQR_line_MHz": 0.247}, "O3": {"Vzz_1e21_V_per_m2": -1.72, "asymmetry": 0.06, "isotope": "17O", "quadrupole_coupling_size_MHz": 1.06, "highest_NQR_line_MHz": 0.319}, "O4": {"Vzz_1e21_V_per_m2": -1.44, "asymmetry": 0.15, "isotope": "17O", "quadrupole_coupling_size_MHz": 0.892, "highest_NQR_line_MHz": 0.266}, "O5": {"Vzz_1e21_V_per_m2": -2.88, "asymmetry": 0.05, "isotope": "17O", "quadrupole_coupling_size_MHz": 1.78, "highest_NQR_line_MHz": 0.534}, "O6": {"Vzz_1e21_V_per_m2": 1.61, "asymmetry": 0.88, "isotope": "17O", "quadrupole_coupling_size_MHz": 0.996, "highest_NQR_line_MHz": 0.269}, "O7": {"Vzz_1e21_V_per_m2": -1.51, "asymmetry": 0.92, "isotope": "17O", "quadrupole_coupling_size_MHz": 0.936, "highest_NQR_line_MHz": 0.251}, "O8": {"Vzz_1e21_V_per_m2": -1.9, "asymmetry": 0.37, "isotope": "17O", "quadrupole_coupling_size_MHz": 1.18, "highest_NQR_line_MHz": 0.344}}}, "structure": {"cell": {"a": 5.4, "b": 7.679, "c": 5.739, "beta": 90.07}, "sites": [["La", "1a", 0.0008, 0, 0.0023], ["Y", "1a", 0.4608, 0, 0.4928], ["Y", "1b", 0.5015, 0.5, 0.6359], ["Y", "1b", 0.9574, 0.5, 0.1442], ["Ti", "2c", 0.4797, 0.2554, 0.0654], ["Ti", "2c", 0.984, 0.2526, 0.5677], ["O", "1a", 0.5758, 0, 0.1068], ["O", "1a", 0.8625, 0, 0.5871], ["O", "1b", 0.103, 0.5, 0.5274], ["O", "1b", 0.3534, 0.5, 0.0197], ["O", "2c", 0.1822, 0.2031, 0.2673], ["O", "2c", 0.2984, 0.1979, 0.7487], ["O", "2c", 0.6796, 0.311, 0.3721], ["O", "2c", 0.7877, 0.3105, 0.8758]], "relaxed_in": "r²SCAN+U (U = 1.4 eV on Ti)", "starting_structure": "a calculated one from the Materials Project"}, "ground_state": {"method": "r²SCAN+U", "program": "dft", "energy_above_hull_meV_per_atom": 10, "magnetic_order": "ferromagnetic"}, "notes_on_the_results": {"notes": ["Where the asymmetry is near 1, Vzz's sign and axis say little.", "The remaining notes are on the crystal's structure and ground state.", "The electrons with a U may settle in several states, and this is the lowest that a search found in this cell."]}, "run_times": {"this_property": ["r²SCAN+U single point with electric field gradients (20 atoms, 200 k-points, spin-polarised): 62 s on 16 vCPUs (AMD EPYC)."]}}